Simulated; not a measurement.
{"formula": "Ta2WRu5B2", "space_group": "P4/mbm", "property": "electric field gradients and quadrupole couplings", "method": {"name": "r²SCAN", "program": "dft", "known_error": "In our tests on 74 crystals, 83 quadrupole couplings of various elements lay typically 10% from the measured ones, and within 25% four times in five, though small ones can be far off."}, "notes": ["The gradients are for atoms at rest. Vzz is the tensor's principal value of largest size. A coupling is the size of eQVzz/h, for the isotope's tabulated quadrupole moment Q (Stone, IAEA, INDC(NDS)-0833, 2021). A site's number counts its element's sites in the structure's order.", "Spin–orbit coupling is left out, which can move the gradients at and beside Ta and W. In our tests it moved some heavy elements' by next to nothing, and Bi's in Bi₂Se₃ by over half.", "We haven't compared a gradient at W with measurement, so the known error doesn't cover it."], "caution": "Some of these results are doubtful; see the notes after them.", "values": {"sites": {"Ta": {"Vzz_1e21_V_per_m2": -17.7, "asymmetry": 0.61, "isotope": "181Ta", "quadrupole_coupling_size_MHz": 1358, "highest_NQR_line_MHz": 280}, "W": {"Vzz_1e21_V_per_m2": -17.2, "asymmetry": 0.0}, "Ru1": {"Vzz_1e21_V_per_m2": 4.01, "asymmetry": 0.86, "isotope": "101Ru", "quadrupole_coupling_size_MHz": 44.6, "highest_NQR_line_MHz": 12.1}, "Ru2": {"Vzz_1e21_V_per_m2": 1.82, "asymmetry": 0.83, "isotope": "101Ru", "quadrupole_coupling_size_MHz": 20.2, "highest_NQR_line_MHz": 5.5}, "B": {"Vzz_1e21_V_per_m2": 0.14, "asymmetry": 0.97, "isotope": "11B", "quadrupole_coupling_size_MHz": 0.141, "highest_NQR_line_MHz": 0.081}}}, "structure": {"cell": {"a": 9.438, "c": 2.933}, "sites": [["Ta", "4g", 0.1772, 0.6772, 0], ["W", "2a", 0, 0, 0], ["Ru", "2c", 0, 0.5, 0.5], ["Ru", "8j", 0.071, 0.2193, 0.5], ["B", "4g", 0.3793, 0.8793, 0]], "relaxed_in": "r²SCAN", "starting_structure": "a calculated one from the Alexandria database"}, "ground_state": {"method": "r²SCAN", "program": "dft", "energy_above_hull_meV_per_atom": 0, "magnetic_order": "none"}, "notes_on_the_results": {"notes": ["By Löwdin's projections, B's p orbital along the axis of Vzz holds 0.89 electrons, and the two across it 0.88 each on average. These counts move charge from anions to cations, so they compare only between sites with like neighbours, and to about 0.03 electron. In our tests an imbalance of under 0.2 electron followed the gradient poorly.", "At Ta, W, Ru1 and Ru2, a coarser mesh of k-points may change the gradient by up to a quarter, or by 0.04 × 10²¹ V/m² where it is small.", "Where the asymmetry is near 1, Vzz's sign and axis say little."]}, "run_times": {"this_property": ["r²SCAN single point with electric field gradients, 2 runs (20 atoms): 18 s (700 k-points) and 18 s (352 k-points) on 16 vCPUs.", "r²SCAN single point (20 atoms, 352 k-points): 19 s on 16 vCPUs (AMD EPYC).", "Together these used 15 vCPU-minutes."]}}